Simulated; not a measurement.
{"material": "amorphous B₅₈Si₄₂ oxynitride with 28% N", "family": "silicate glasses and oxynitrides", "design": {"base": "B", "second": "Si", "second_percent": 42, "third": null, "third_percent": 0, "fourth": null, "fourth_percent": 0, "nitrogen": 28}, "nominal_atomic_percent": {"B": 23.2, "N": 16.8, "O": 43.2, "Si": 16.8}, "method": "One cell of this glass, which learned potentials quenched from the melt and DFT then relaxed. One cell's values scatter about the glass's. Springs kept the hot anions from pairing. So fast a quench leaves more disorder than a real glass has, and the composition may really crystallise or unmix. VASP then calculated the cells in r²SCAN+rVV10 at one k-point, without spin. A cell counts as relaxed if no force is over 0.15 eV/Å. A learned potential proposes how the ions follow a strain or a field, and directions in which it slides are pinned. That can leave one cell's modulus a fifth too high. The moduli are Voigt's averages, an upper bound. Neighbours are counted within 1.32 times the cation's usual distance to its three nearest anions, and their means are over the cations. The mean bond length averages each kind of bond's median. The formation energy is from the elements' crystals and molecules, whose runs had their own cutoff and k-meshes, with no correction. The electrons' responses are plain r²SCAN's. The spectrum is of independent electrons on a finer mesh, with the empty bands raised by HSE06's shift. Tauc's line is fitted where α is 30,000 to 200,000 per cm, and no gap is given where it ends well below the cells' lowest transitions. The index is at 633 nm, from ε∞ in a finite field, with that spectrum's dispersion.", "check_against_measurements": {"summary": "Against measurements on dense films and bulk glasses of oxides and oxynitrides, this method's mean error, and its root-mean-square error in a change, were: density 1% low and 5% (45 cases); Young's modulus 18% low and 21% (29 cases); index 1% high and 3% (34 cases); dielectric constant κ 3% low and 37% (76 cases); Tauc gap 13% low and 23% (31 cases, and 1 with no value). Over amorphous materials of all sorts, they were 1% high and 2% for 50 bond lengths, and 1% high and 13% for 53 coordination numbers. No formation energy or thermal conductivity was compared.", "properties": {"density": {"bar": "met", "least_change_taken_as_resolved": "12%"}, "Young's modulus": {"bar": "missed, with an error in a change of 21% (23% among films), against a bar of 11% and 64% for predicting no change", "least_change_taken_as_resolved": "26%"}, "refractive index": {"bar": "missed, with an error in a change of 4.1% among films, against a bar of 3.5% and 19% for predicting no change", "least_change_taken_as_resolved": "7%"}, "dielectric constant κ": {"bar": "missed, with an error in a change of 37% (45% among films), against a bar of 15% and 90% for predicting no change", "least_change_taken_as_resolved": "57%"}, "Tauc gap": {"bar": "missed, with an error in a change of 23%, against a bar of 9% and 39% for predicting no change", "least_change_taken_as_resolved": "26%"}, "mean bond length": {"bar": "missed, with an error in a change of 2.7% among films, against a bar of 2% and 22% for predicting no change", "least_change_taken_as_resolved": "4%"}, "mean coordination number": {"bar": "missed, with an error in a change of 13% (15% among films), against a bar of 10% and 69% for predicting no change", "least_change_taken_as_resolved": "17%"}}}, "atoms_in_the_cell": {"B": 23, "N": 17, "O": 43, "Si": 17}, "density_g_per_cm3": 2.181, "youngs_modulus_gpa": 75.054, "mean_coordination": 3.375, "mean_bond_length_angstrom": 1.529, "formation_energy_ev_per_atom": -2.143, "bulk_modulus_gpa": 58.086, "shear_modulus_gpa": 29.212, "failures": [], "structure_from_the_learned_potential": {"cubic_cell_side_angstrom": 10.809, "positions_angstrom": {"B": [[8.395, 9.554, 5.495], [9.344, 5.025, 2.543], [10.684, 3.957, 4.339], [8.958, 8.606, 0.68], [8.294, 9.179, 8.037], [7.936, 6.856, 2.244], [3.969, 2.402, 1.017], [0.407, 10.706, 2.928], [7.326, 8.05, 9.882], [9.721, 4.041, 0.326], [4.242, 3.713, 7.401], [3.307, 5.987, 6.576], [7.22, 2.978, 5.183], [5.395, 3.98, 0.127], [7.959, 1.297, 5.464], [4.203, 1.736, 3.205], [5.343, 7.276, 8.641], [2.126, 1.736, 2.381], [2.098, 6.063, 3.706], [8.311, 2.769, 7.733], [4.763, 10.2, 2.656], [10.458, 3.342, 8.954], [2.259, 3.553, 3.926]], "N": [[6.093, 7.289, 9.861], [7.826, 2.426, 6.401], [7.054, 0.87, 0.006], [2.915, 2.343, 3.534], [8.198, 7.9, 8.745], [3.623, 4.733, 6.97], [8.331, 5.803, 3.249], [1.021, 0.934, 2.542], [9.456, 3.695, 7.917], [5.911, 7.352, 7.312], [7.663, 8.972, 0.101], [8.941, 7.853, 1.947], [4.609, 0.437, 3.695], [7.705, 2.211, 8.884], [8.106, 5.866, 6.349], [8.417, 10.558, 2.178], [8.217, 8.808, 6.666]], "O": [[4.929, 5.224, 0.349], [8.178, 10.433, 8.514], [2.918, 1.131, 8.632], [4.44, 3.003, 10.703], [9.739, 4.176, 5.285], [3.965, 7.179, 8.825], [2.672, 1.974, 1.114], [0.451, 2.222, 8.849], [2.455, 10.094, 5.176], [2.327, 7.072, 2.847], [3.839, 6.801, 5.641], [0.59, 8.514, 6.226], [2.139, 6.664, 7.219], [3.755, 9.256, 2.806], [4.978, 9.132, 5.352], [6.287, 6.851, 4.7], [10.362, 4.248, 3.053], [4.157, 7.516, 0.957], [4.85, 2.683, 7.845], [1.882, 8.902, 1.002], [4.842, 2.201, 2.067], [2.672, 4.831, 3.548], [7.285, 1.85, 4.365], [8.57, 0.113, 5.562], [1.41, 7.952, 9.472], [10.166, 8.856, 0.063], [1.05, 10.569, 9.86], [9.434, 5.093, 1.155], [10.594, 6.037, 7.002], [5.672, 10.089, 1.688], [5.564, 0.282, 8.582], [6.722, 3.728, 0.139], [4.258, 0.674, 6.362], [10.566, 4.168, 10.056], [8.446, 8.816, 4.371], [1.089, 3.45, 4.656], [6.691, 6.761, 1.657], [2.751, 9.175, 7.573], [0.894, 0.168, 7.248], [10.66, 9.602, 3.32], [9.084, 2.829, 0.487], [1.209, 6.295, 4.769], [6.74, 4.182, 4.809]], "Si": [[4.353, 1.091, 7.9], [0.895, 9.106, 10.549], [9.476, 4.893, 6.708], [2.581, 7.816, 8.413], [5.501, 6.724, 0.562], [5.268, 7.589, 5.728], [7.078, 0.637, 9.121], [7.655, 7.275, 7.214], [4.056, 10.476, 5.111], [7.671, 2.45, 10.613], [7.433, 5.666, 4.727], [1.304, 0.852, 8.692], [7.206, 10.358, 1.09], [0.806, 6.924, 6.174], [1.628, 9.752, 6.506], [3.025, 8.161, 1.879], [9.05, 9.274, 2.938]]}}, "structure_relaxed_by_dft": {"cubic_cell_side_angstrom": 10.794, "positions_angstrom": {"B": [[8.386, 9.509, 5.522], [9.326, 5.041, 2.539], [10.673, 3.944, 4.317], [8.949, 8.607, 0.672], [8.32, 9.106, 8.062], [7.911, 6.874, 2.249], [4.046, 2.301, 1.0], [0.36, 0.009, 2.906], [7.301, 8.024, 9.896], [9.711, 4.069, 0.318], [4.255, 3.739, 7.349], [3.289, 6.0, 6.54], [7.177, 2.966, 5.156], [5.4, 3.945, 0.105], [7.875, 1.273, 5.475], [4.262, 1.758, 3.192], [5.318, 7.268, 8.642], [2.159, 1.69, 2.375], [2.082, 6.046, 3.726], [8.33, 2.748, 7.698], [4.733, 10.182, 2.639], [10.458, 3.349, 8.942], [2.28, 3.533, 3.921]], "N": [[6.052, 7.293, 9.869], [7.796, 2.434, 6.375], [7.065, 0.861, 10.789], [2.949, 2.339, 3.501], [8.191, 7.831, 8.776], [3.63, 4.738, 6.876], [8.319, 5.822, 3.251], [0.934, 1.082, 2.533], [9.469, 3.67, 7.886], [5.896, 7.346, 7.317], [7.643, 8.962, 0.111], [8.924, 7.868, 1.943], [4.596, 0.432, 3.666], [7.752, 2.176, 8.856], [8.052, 5.807, 6.352], [8.336, 10.55, 2.218], [8.265, 8.737, 6.685]], "O": [[4.927, 5.185, 0.346], [8.184, 10.37, 8.519], [2.94, 1.142, 8.604], [4.456, 2.946, 10.67], [9.739, 4.186, 5.269], [3.941, 7.153, 8.817], [2.797, 1.736, 1.12], [0.481, 2.237, 8.866], [2.462, 10.102, 5.17], [2.268, 7.064, 2.865], [3.8, 6.869, 5.639], [0.595, 8.514, 6.207], [2.11, 6.641, 7.218], [3.759, 9.206, 2.835], [5.008, 9.159, 5.368], [6.268, 6.854, 4.705], [10.342, 4.251, 3.033], [4.111, 7.459, 0.986], [4.87, 2.714, 7.818], [1.882, 8.906, 1.009], [4.918, 2.232, 2.068], [2.692, 4.828, 3.582], [7.178, 1.806, 4.371], [8.479, 0.088, 5.602], [1.388, 7.947, 9.456], [10.152, 8.864, 0.056], [1.072, 10.569, 9.853], [9.399, 5.114, 1.149], [10.531, 6.064, 7.005], [5.592, 10.098, 1.618], [5.581, 0.296, 8.54], [6.733, 3.715, 0.082], [4.269, 0.725, 6.326], [10.549, 4.197, 10.033], [8.472, 8.784, 4.386], [1.088, 3.413, 4.614], [6.661, 6.765, 1.671], [2.75, 9.154, 7.562], [0.903, 0.183, 7.245], [10.639, 9.671, 3.294], [9.091, 2.841, 0.483], [1.184, 6.249, 4.789], [6.711, 4.168, 4.745]], "Si": [[4.376, 1.127, 7.871], [0.898, 9.106, 10.537], [9.455, 4.882, 6.696], [2.563, 7.792, 8.401], [5.468, 6.699, 0.575], [5.258, 7.605, 5.735], [7.099, 0.612, 9.1], [7.645, 7.228, 7.229], [4.062, 10.478, 5.099], [7.694, 2.43, 10.583], [7.402, 5.655, 4.717], [1.326, 0.87, 8.687], [7.153, 10.345, 1.101], [0.783, 6.917, 6.175], [1.632, 9.75, 6.497], [2.994, 8.136, 1.904], [9.035, 9.276, 2.949]]}}, "run_times": ["melt and quench on the learned potential PET-MAD-S 1.6 (with VASP's single points, to correct its pressure), 6 runs (100 atoms): 7,195 to 9,076 s each on 4 vCPUs (AMD EPYC).", "r²SCAN+rVV10 relaxation in VASP, 6 runs (100 atoms): 307 to 617 s each on 16 vCPUs (AMD EPYC, Intel Xeon).", "r²SCAN response to a field in VASP, 4 runs (100 atoms): 978 to 1,528 s each on 16 vCPUs (AMD EPYC, Intel Xeon).", "r²SCAN+rVV10 force constants in VASP, 4 runs (100 atoms): 411 to 1,035 s each on 16 vCPUs (AMD EPYC, Intel Xeon).", "r²SCAN+rVV10 elastic constants in VASP, 6 runs (100 atoms): 543 to 1,218 s each on 16 vCPUs (AMD EPYC, Intel Xeon).", "HSE06 levels in VASP, 4 runs (100 atoms): 118 to 184 s each on 16 vCPUs (AMD EPYC).", "r²SCAN optical spectrum in VASP, 4 runs (100 atoms): 421 to 679 s each on 16 vCPUs (AMD EPYC, Intel Xeon).", "r²SCAN response to a field in VASP (again, by damped steps, as the Born charges had missed their sum rule) (100 atoms): 1,214 s on 16 vCPUs (Intel Xeon)."]}